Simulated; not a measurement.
{"series": "dissociative adsorption, as the reaction changes (crystal: Si; face: (111)-2×2 with adatoms; cover of the other sites: none; at an adatom and the nearest rest atom (bare Si and bare Si))", "what_changes": "the reaction", "about": "These values are gathered from the members' own records, and the series may have further members that aren't given here. A pair of members is compared in the methods that have both. The methods disagree on it if two put it in opposite orders, each by more than any stated margin, and it's otherwise too close to tell if one is within that margin. Signs are counted likewise. A percentage is null where the mean size is within the margin. Agreement between methods doesn't show that they're right.", "quantities": [{"quantity": "the barrier from the lowest earlier minimum on the surface to the saddle, in eV", "methods_and_checks": ["Plane-wave PAW DFT on slabs in the DFT code, with no zero-point terms. A learned potential proposed the structures, r²SCAN+rVV10 converged them, and any other method is a single point on those. This sort of step missed our check against measurements. Against 3 measured activation energies of hydrides' and HCl's sticking on Si(001) and Ge(001), with zero-point terms added and the lowest of our mechanisms for each, r²SCAN+rVV10 was off by 0.33 eV on average (98% of their mean size), and too low in each. On the same structures the error was 0.26 eV (77%) in HSE06-D3(BJ), 0.21 eV (62%) in rev-vdW-DF2, 0.19 eV (57%) in RPBE. An apparent activation energy of sticking is only a rough measure of the saddle's energy from the gas. RPBE has no dispersion term, so can put a state that dispersion binds, as it does a large adsorbed molecule, far too high. The methods' agreement is therefore also counted without it."], "members": [{"member": "Al(CH₃)₃(g) → Al(CH₃)₂* + CH₃*", "note": "Its reaction energy is for the product in which Al(CH₃)₂ goes to the Si adatom and CH₃ to the Si rest atom, and its other values are for a path on which Al(CH₃)₂ goes to the Si rest atom and CH₃ to the Si adatom.", "r²SCAN+rVV10": 0.2, "HSE06-D3(BJ)": 0.18, "rev-vdW-DF2": 0.23, "RPBE": 0.21}, {"member": "AsCl₃(g) → AsCl₂* + Cl*", "note": "A path with no barrier was found."}, {"member": "AsH₃(g) → AsH₂* + H*", "r²SCAN+rVV10": 0.07, "HSE06-D3(BJ)": 0.03, "rev-vdW-DF2": 0.06, "RPBE": 0.18}, {"member": "B(CH₃)₃(g) → B(CH₃)₂* + CH₃*", "note": "In its lowest product a fragment is also bonded to a further atom of the surface, and other members may have missed such a form. Its reaction energy is for the product in which B(CH₃)₂ goes to the Si adatom and CH₃ to the Si rest atom, and its other values are for a path on which B(CH₃)₂ goes to the Si rest atom and CH₃ to the Si adatom.", "r²SCAN+rVV10": 0.83, "HSE06-D3(BJ)": 0.8, "rev-vdW-DF2": 0.87, "RPBE": 0.87}, {"member": "BH₃(g) → BH₂* + H*", "note": "In its lowest product a fragment is also bonded to a further atom of the surface, and other members may have missed such a form. Its reaction energy is for the product in which BH₂ goes to the Si adatom and H to the Si rest atom, and its other values are for a path on which BH₂ goes to the Si rest atom and H to the Si adatom.", "r²SCAN+rVV10": 0.68, "HSE06-D3(BJ)": 0.56, "rev-vdW-DF2": 0.66, "RPBE": 0.71}, {"member": "B₂H₆(g) → BH₃* + BH₃(g)", "note": "No path was found."}, {"member": "Ga(C₂H₅)₃(g) → Ga(C₂H₅)₂* + C₂H₅*", "r²SCAN+rVV10": 0.2, "HSE06-D3(BJ)": 0.21, "rev-vdW-DF2": 0.25, "RPBE": 0.08}, {"member": "GaCl₃(g) → GaCl₂* + Cl*", "note": "A path with no barrier was found."}, {"member": "GeH₃CH₃(g) → GeH₂CH₃* + H*", "r²SCAN+rVV10": 0.76, "HSE06-D3(BJ)": 0.77, "rev-vdW-DF2": 0.75, "RPBE": 0.79}, {"member": "GeH₃Cl(g) → GeH₃* + Cl*", "r²SCAN+rVV10": 0.49, "HSE06-D3(BJ)": 0.53, "rev-vdW-DF2": 0.46, "RPBE": 0.59}, {"member": "GeH₃C₄H₉(g) → GeH₂C₄H₉* + H*", "note": "Its own record lists a doubt.", "r²SCAN+rVV10": 0.77, "HSE06-D3(BJ)": 0.83, "rev-vdW-DF2": 0.72, "RPBE": 0.79}, {"member": "GeH₃SiH₃(g) → GeH₂SiH₃* + H*", "note": "Its reaction energy is for the product in which GeH₂SiH₃ goes to the Si rest atom and H to the Si adatom, and its other values are for a path on which GeH₂SiH₃ goes to the Si adatom and H to the Si rest atom.", "r²SCAN+rVV10": 0.33, "HSE06-D3(BJ)": 0.41, "rev-vdW-DF2": 0.31, "RPBE": 0.39}, {"member": "GeH₃SiH₃(g) → GeH₃* + SiH₃*", "r²SCAN+rVV10": 0.44, "HSE06-D3(BJ)": 0.45, "rev-vdW-DF2": 0.47, "RPBE": 0.48}, {"member": "GeH₄(g) → GeH₃* + H*", "note": "Its reaction energy is for the product in which GeH₃ goes to the Si rest atom and H to the Si adatom, and its other values are for a path on which GeH₃ goes to the Si adatom and H to the Si rest atom.", "r²SCAN+rVV10": 0.8, "HSE06-D3(BJ)": 0.89, "rev-vdW-DF2": 0.77, "RPBE": 0.71}, {"member": "Ge₂H₆(g) → GeH₃* + GeH₃*", "r²SCAN+rVV10": 0.5, "HSE06-D3(BJ)": 0.52, "rev-vdW-DF2": 0.52, "RPBE": 0.51}, {"member": "H₂S(g) → SH* + H*", "r²SCAN+rVV10": 0.01, "HSE06-D3(BJ)": 0.01, "rev-vdW-DF2": 0.01, "RPBE": 0.05}, {"member": "H₂Se(g) → SeH* + H*", "note": "A path with no barrier was found."}, {"member": "In(CH₃)₃(g) → In(CH₃)₂* + CH₃*", "r²SCAN+rVV10": 0.04, "HSE06-D3(BJ)": 0.04, "rev-vdW-DF2": 0.06, "RPBE": 0.04}, {"member": "InCl₃(g) → InCl₂* + Cl*", "note": "A path with no barrier was found."}, {"member": "P(SiH₃)₃(g) → P(SiH₃)₂* + SiH₃*", "note": "Its own record lists a doubt. The program warned of one of its states in HSE06-D3(BJ).", "r²SCAN+rVV10": 0.15, "HSE06-D3(BJ)": 0.17, "rev-vdW-DF2": 0.13, "RPBE": 0.22}, {"member": "PCl₃(g) → PCl₂* + Cl*", "note": "Its reaction energy is for the product in which PCl₂ goes to the Si rest atom and Cl to the Si adatom, and its other values are for a path on which PCl₂ goes to the Si adatom and Cl to the Si rest atom.", "r²SCAN+rVV10": 0.21, "HSE06-D3(BJ)": 0.29, "rev-vdW-DF2": 0.32, "RPBE": 0.1}, {"member": "PH₂C(CH₃)₃(g) → PHC(CH₃)₃* + H*", "note": "Its own record lists a doubt. Its reaction energy is for the product in which PHC(CH₃)₃ goes to the Si adatom and H to the Si rest atom, and its other values are for a path on which PHC(CH₃)₃ goes to the Si rest atom and H to the Si adatom.", "r²SCAN+rVV10": 0.3, "HSE06-D3(BJ)": 0.41, "rev-vdW-DF2": 0.17, "RPBE": 0.22}, {"member": "PH₂C(CH₃)₃(g) → PH₂* + C(CH₃)₃*", "note": "No path was found."}, {"member": "PH₃(g) → PH₂* + H*", "note": "Its own record lists a doubt.", "r²SCAN+rVV10": 0.22, "HSE06-D3(BJ)": 0.26, "rev-vdW-DF2": 0.09, "RPBE": 0.12}, {"member": "Sb(CH₃)₃(g) → Sb(CH₃)₂* + CH₃*", "note": "Its own record lists a doubt. Its reaction energy is for the product in which Sb(CH₃)₂ goes to the Si adatom and CH₃ to the Si rest atom, and its other values are for a path on which Sb(CH₃)₂ goes to the Si rest atom and CH₃ to the Si adatom.", "r²SCAN+rVV10": 1.04, "HSE06-D3(BJ)": 1.18, "rev-vdW-DF2": 0.79, "RPBE": 0.77}, {"member": "SbCl₃(g) → SbCl₂* + Cl*", "note": "Its own record lists a doubt.", "r²SCAN+rVV10": 0.04, "HSE06-D3(BJ)": 0.0, "rev-vdW-DF2": -0.01, "RPBE": 0.04}, {"member": "Si(SiH₃)₄(g) → Si(SiH₃)₃* + SiH₃*", "note": "Its reaction energy is for the product in which Si(SiH₃)₃ goes to the Si rest atom and SiH₃ to the Si adatom, and its other values are for a path on which Si(SiH₃)₃ goes to the Si adatom and SiH₃ to the Si rest atom.", "r²SCAN+rVV10": 0.19, "HSE06-D3(BJ)": 0.17, "rev-vdW-DF2": 0.27, "RPBE": 0.36}, {"member": "SiHCl₃(g) → SiHCl₂* + Cl*", "note": "Its value was withheld."}, {"member": "SiH₂Br₂(g) → SiH₂Br* + Br*", "note": "Its own record lists a doubt.", "r²SCAN+rVV10": 0.35, "HSE06-D3(BJ)": 0.38, "rev-vdW-DF2": 0.34, "RPBE": 0.29}, {"member": "SiH₂Cl₂(g) → SiHCl₂* + H*", "note": "Its reaction energy is for the product in which SiHCl₂ goes to the Si rest atom and H to the Si adatom, and its other values are for a path on which SiHCl₂ goes to the Si adatom and H to the Si rest atom.", "r²SCAN+rVV10": 0.65, "HSE06-D3(BJ)": 0.64, "rev-vdW-DF2": 0.6, "RPBE": 0.65}, {"member": "SiH₂Cl₂(g) → SiH₂Cl* + Cl*", "r²SCAN+rVV10": 0.28, "HSE06-D3(BJ)": 0.26, "rev-vdW-DF2": 0.26, "RPBE": 0.46}, {"member": "SiH₂I₂(g) → SiH₂I* + I*", "r²SCAN+rVV10": 0.26, "HSE06-D3(BJ)": 0.32, "rev-vdW-DF2": 0.28, "RPBE": 0.15}, {"member": "SiH₃CH₃(g) → SiH₂CH₃* + H*", "r²SCAN+rVV10": 0.76, "HSE06-D3(BJ)": 0.77, "rev-vdW-DF2": 0.77, "RPBE": 0.77}, {"member": "SiH₄(g) → SiH₃* + H*", "r²SCAN+rVV10": 0.74, "HSE06-D3(BJ)": 0.73, "rev-vdW-DF2": 0.76, "RPBE": 0.74}, {"member": "Si₂Cl₆(g) → SiCl₃* + SiCl₃*", "note": "No path was found."}, {"member": "Si₂Cl₆(g) → Si₂Cl₅* + Cl*", "r²SCAN+rVV10": 0.23, "HSE06-D3(BJ)": 0.09, "rev-vdW-DF2": 0.17, "RPBE": 0.65}, {"member": "Si₂H₆(g) → SiH₃* + SiH₃*", "r²SCAN+rVV10": 0.47, "HSE06-D3(BJ)": 0.48, "rev-vdW-DF2": 0.52, "RPBE": 0.51}, {"member": "Si₂H₆(g) → Si₂H₅* + H*", "note": "Its value was withheld."}, {"member": "Si₃H₈(g) → Si₃H₇* + H*", "note": "Its value was withheld."}, {"member": "Si₄H₁₀(g) → Si₂H₅* + Si₂H₅*", "r²SCAN+rVV10": 0.4, "HSE06-D3(BJ)": 0.43, "rev-vdW-DF2": 0.43, "RPBE": 0.45}, {"member": "SnH₄(g) → SnH₃* + H*", "note": "Its own record lists a doubt. Its reaction energy is for the product in which SnH₃ goes to the Si rest atom and H to the Si adatom, and its other values are for a path on which SnH₃ goes to the Si adatom and H to the Si rest atom.", "r²SCAN+rVV10": 0.11, "HSE06-D3(BJ)": 0.1, "rev-vdW-DF2": 0.13, "RPBE": 0.08}], "agreement": {"margin": 0.03, "all methods but RPBE": {"on_each_member's_sign": {"agree": 28, "disagree": 0, "too_close_to_tell": 3}, "on_each_pair's_order": {"agree": 383, "disagree": 22, "too_close_to_tell": 60}}, "all methods": {"on_each_member's_sign": {"agree": 28, "disagree": 0, "too_close_to_tell": 3}, "on_each_pair's_order": {"agree": 348, "disagree": 55, "too_close_to_tell": 62}}, "HSE06-D3(BJ) against r²SCAN+rVV10": {"on_each_member's_sign": {"agree": 28, "disagree": 0, "too_close_to_tell": 3}, "on_each_pair's_order": {"agree": 411, "disagree": 2, "too_close_to_tell": 52}, "mean_difference": 0.0126, "mean_absolute_difference_as_percent_of_the_mean_size": 10.5, "mean_absolute_difference_in_changes_between_members_as_percent_of_their_mean_size": 19.6}, "rev-vdW-DF2 against r²SCAN+rVV10": {"on_each_member's_sign": {"agree": 29, "disagree": 0, "too_close_to_tell": 2}, "on_each_pair's_order": {"agree": 397, "disagree": 11, "too_close_to_tell": 57}, "mean_difference": -0.0116, "mean_absolute_difference_as_percent_of_the_mean_size": 11.3, "mean_absolute_difference_in_changes_between_members_as_percent_of_their_mean_size": 21.5}, "RPBE against r²SCAN+rVV10": {"on_each_member's_sign": {"agree": 30, "disagree": 0, "too_close_to_tell": 1}, "on_each_pair's_order": {"agree": 379, "disagree": 26, "too_close_to_tell": 60}, "mean_difference": 0.0148, "mean_absolute_difference_as_percent_of_the_mean_size": 19.2, "mean_absolute_difference_in_changes_between_members_as_percent_of_their_mean_size": 37.4}}}, {"quantity": "the largest rise on the whole way from the reactants to the products, any desorption included, in eV", "methods_and_checks": ["Plane-wave PAW DFT on slabs in the DFT code, with no zero-point terms. A learned potential proposed the structures, r²SCAN+rVV10 converged them, and any other method is a single point on those. This sort of step missed our check against measurements. Against 3 measured activation energies of hydrides' and HCl's sticking on Si(001) and Ge(001), with zero-point terms added and the lowest of our mechanisms for each, r²SCAN+rVV10 was off by 0.33 eV on average (98% of their mean size), and too low in each. On the same structures the error was 0.26 eV (77%) in HSE06-D3(BJ), 0.21 eV (62%) in rev-vdW-DF2, 0.19 eV (57%) in RPBE. An apparent activation energy of sticking is only a rough measure of the saddle's energy from the gas. RPBE has no dispersion term, so can put a state that dispersion binds, as it does a large adsorbed molecule, far too high. The methods' agreement is therefore also counted without it."], "members": [{"member": "Al(CH₃)₃(g) → Al(CH₃)₂* + CH₃*", "note": "Its reaction energy is for the product in which Al(CH₃)₂ goes to the Si adatom and CH₃ to the Si rest atom, and its other values are for a path on which Al(CH₃)₂ goes to the Si rest atom and CH₃ to the Si adatom.", "r²SCAN+rVV10": 0.2, "HSE06-D3(BJ)": 0.18, "rev-vdW-DF2": 0.23, "RPBE": 0.21}, {"member": "AsCl₃(g) → AsCl₂* + Cl*", "note": "A path with no barrier was found. The rise from the adsorbed complex is unknown."}, {"member": "AsH₃(g) → AsH₂* + H*", "r²SCAN+rVV10": 0.07, "HSE06-D3(BJ)": 0.03, "rev-vdW-DF2": 0.06, "RPBE": 0.18}, {"member": "B(CH₃)₃(g) → B(CH₃)₂* + CH₃*", "note": "In its lowest product a fragment is also bonded to a further atom of the surface, and other members may have missed such a form. Its reaction energy is for the product in which B(CH₃)₂ goes to the Si adatom and CH₃ to the Si rest atom, and its other values are for a path on which B(CH₃)₂ goes to the Si rest atom and CH₃ to the Si adatom.", "r²SCAN+rVV10": 0.83, "HSE06-D3(BJ)": 0.8, "rev-vdW-DF2": 0.87, "RPBE": 1.05}, {"member": "BH₃(g) → BH₂* + H*", "note": "In its lowest product a fragment is also bonded to a further atom of the surface, and other members may have missed such a form. Its reaction energy is for the product in which BH₂ goes to the Si adatom and H to the Si rest atom, and its other values are for a path on which BH₂ goes to the Si rest atom and H to the Si adatom.", "r²SCAN+rVV10": 0.68, "HSE06-D3(BJ)": 0.56, "rev-vdW-DF2": 0.66, "RPBE": 0.71}, {"member": "B₂H₆(g) → BH₃* + BH₃(g)", "note": "No path was found."}, {"member": "Ga(C₂H₅)₃(g) → Ga(C₂H₅)₂* + C₂H₅*", "r²SCAN+rVV10": 0.2, "HSE06-D3(BJ)": 0.21, "rev-vdW-DF2": 0.25, "RPBE": 0.08}, {"member": "GaCl₃(g) → GaCl₂* + Cl*", "note": "A path with no barrier was found. The rise from the adsorbed complex is unknown."}, {"member": "GeH₃CH₃(g) → GeH₂CH₃* + H*", "r²SCAN+rVV10": 0.76, "HSE06-D3(BJ)": 0.77, "rev-vdW-DF2": 0.75, "RPBE": 0.92}, {"member": "GeH₃Cl(g) → GeH₃* + Cl*", "r²SCAN+rVV10": 0.49, "HSE06-D3(BJ)": 0.53, "rev-vdW-DF2": 0.46, "RPBE": 0.67}, {"member": "GeH₃C₄H₉(g) → GeH₂C₄H₉* + H*", "note": "Its own record lists a doubt.", "r²SCAN+rVV10": 0.77, "HSE06-D3(BJ)": 0.83, "rev-vdW-DF2": 0.72, "RPBE": 1.05}, {"member": "GeH₃SiH₃(g) → GeH₂SiH₃* + H*", "note": "Its reaction energy is for the product in which GeH₂SiH₃ goes to the Si rest atom and H to the Si adatom, and its other values are for a path on which GeH₂SiH₃ goes to the Si adatom and H to the Si rest atom.", "r²SCAN+rVV10": 0.33, "HSE06-D3(BJ)": 0.41, "rev-vdW-DF2": 0.31, "RPBE": 0.56}, {"member": "GeH₃SiH₃(g) → GeH₃* + SiH₃*", "r²SCAN+rVV10": 0.44, "HSE06-D3(BJ)": 0.45, "rev-vdW-DF2": 0.47, "RPBE": 0.66}, {"member": "GeH₄(g) → GeH₃* + H*", "note": "Its reaction energy is for the product in which GeH₃ goes to the Si rest atom and H to the Si adatom, and its other values are for a path on which GeH₃ goes to the Si adatom and H to the Si rest atom.", "r²SCAN+rVV10": 0.8, "HSE06-D3(BJ)": 0.89, "rev-vdW-DF2": 0.77, "RPBE": 0.85}, {"member": "Ge₂H₆(g) → GeH₃* + GeH₃*", "r²SCAN+rVV10": 0.5, "HSE06-D3(BJ)": 0.52, "rev-vdW-DF2": 0.52, "RPBE": 0.73}, {"member": "H₂S(g) → SH* + H*", "r²SCAN+rVV10": 0.01, "HSE06-D3(BJ)": 0.01, "rev-vdW-DF2": 0.01, "RPBE": 0.05}, {"member": "H₂Se(g) → SeH* + H*", "note": "A path with no barrier was found. The rise from the adsorbed complex is unknown."}, {"member": "In(CH₃)₃(g) → In(CH₃)₂* + CH₃*", "r²SCAN+rVV10": 0.04, "HSE06-D3(BJ)": 0.04, "rev-vdW-DF2": 0.06, "RPBE": 0.04}, {"member": "InCl₃(g) → InCl₂* + Cl*", "note": "No saddle was found.", "r²SCAN+rVV10": 0.0}, {"member": "P(SiH₃)₃(g) → P(SiH₃)₂* + SiH₃*", "note": "Its own record lists a doubt. The program warned of one of its states in HSE06-D3(BJ).", "r²SCAN+rVV10": 0.15, "HSE06-D3(BJ)": 0.17, "rev-vdW-DF2": 0.13, "RPBE": 0.26}, {"member": "PCl₃(g) → PCl₂* + Cl*", "note": "Its reaction energy is for the product in which PCl₂ goes to the Si rest atom and Cl to the Si adatom, and its other values are for a path on which PCl₂ goes to the Si adatom and Cl to the Si rest atom.", "r²SCAN+rVV10": 0.21, "HSE06-D3(BJ)": 0.29, "rev-vdW-DF2": 0.32, "RPBE": 0.28}, {"member": "PH₂C(CH₃)₃(g) → PHC(CH₃)₃* + H*", "note": "Its own record lists a doubt. Its reaction energy is for the product in which PHC(CH₃)₃ goes to the Si adatom and H to the Si rest atom, and its other values are for a path on which PHC(CH₃)₃ goes to the Si rest atom and H to the Si adatom.", "r²SCAN+rVV10": 0.3, "HSE06-D3(BJ)": 0.41, "rev-vdW-DF2": 0.17, "RPBE": 0.22}, {"member": "PH₂C(CH₃)₃(g) → PH₂* + C(CH₃)₃*", "note": "No path was found."}, {"member": "PH₃(g) → PH₂* + H*", "note": "Its own record lists a doubt.", "r²SCAN+rVV10": 0.22, "HSE06-D3(BJ)": 0.26, "rev-vdW-DF2": 0.09, "RPBE": 0.12}, {"member": "Sb(CH₃)₃(g) → Sb(CH₃)₂* + CH₃*", "note": "Its own record lists a doubt. Its reaction energy is for the product in which Sb(CH₃)₂ goes to the Si adatom and CH₃ to the Si rest atom, and its other values are for a path on which Sb(CH₃)₂ goes to the Si rest atom and CH₃ to the Si adatom.", "r²SCAN+rVV10": 1.04, "HSE06-D3(BJ)": 1.18, "rev-vdW-DF2": 0.79, "RPBE": 0.77}, {"member": "SbCl₃(g) → SbCl₂* + Cl*", "note": "Its own record lists a doubt.", "r²SCAN+rVV10": 0.04, "HSE06-D3(BJ)": 0.0, "rev-vdW-DF2": -0.01, "RPBE": 0.04}, {"member": "Si(SiH₃)₄(g) → Si(SiH₃)₃* + SiH₃*", "note": "Its reaction energy is for the product in which Si(SiH₃)₃ goes to the Si rest atom and SiH₃ to the Si adatom, and its other values are for a path on which Si(SiH₃)₃ goes to the Si adatom and SiH₃ to the Si rest atom.", "r²SCAN+rVV10": 0.19, "HSE06-D3(BJ)": 0.17, "rev-vdW-DF2": 0.27, "RPBE": 0.71}, {"member": "SiHCl₃(g) → SiHCl₂* + Cl*", "note": "Its value was withheld."}, {"member": "SiH₂Br₂(g) → SiH₂Br* + Br*", "note": "Its own record lists a doubt.", "r²SCAN+rVV10": 0.35, "HSE06-D3(BJ)": 0.38, "rev-vdW-DF2": 0.34, "RPBE": 0.53}, {"member": "SiH₂Cl₂(g) → SiHCl₂* + H*", "note": "Its reaction energy is for the product in which SiHCl₂ goes to the Si rest atom and H to the Si adatom, and its other values are for a path on which SiHCl₂ goes to the Si adatom and H to the Si rest atom.", "r²SCAN+rVV10": 0.65, "HSE06-D3(BJ)": 0.64, "rev-vdW-DF2": 0.6, "RPBE": 0.84}, {"member": "SiH₂Cl₂(g) → SiH₂Cl* + Cl*", "r²SCAN+rVV10": 0.28, "HSE06-D3(BJ)": 0.26, "rev-vdW-DF2": 0.26, "RPBE": 0.64}, {"member": "SiH₂I₂(g) → SiH₂I* + I*", "r²SCAN+rVV10": 0.26, "HSE06-D3(BJ)": 0.32, "rev-vdW-DF2": 0.28, "RPBE": 0.3}, {"member": "SiH₃CH₃(g) → SiH₂CH₃* + H*", "r²SCAN+rVV10": 0.76, "HSE06-D3(BJ)": 0.77, "rev-vdW-DF2": 0.77, "RPBE": 0.9}, {"member": "SiH₄(g) → SiH₃* + H*", "r²SCAN+rVV10": 0.74, "HSE06-D3(BJ)": 0.73, "rev-vdW-DF2": 0.76, "RPBE": 0.87}, {"member": "Si₂Cl₆(g) → SiCl₃* + SiCl₃*", "note": "No path was found."}, {"member": "Si₂Cl₆(g) → Si₂Cl₅* + Cl*", "r²SCAN+rVV10": 0.23, "HSE06-D3(BJ)": 0.09, "rev-vdW-DF2": 0.17, "RPBE": 0.89}, {"member": "Si₂H₆(g) → SiH₃* + SiH₃*", "r²SCAN+rVV10": 0.47, "HSE06-D3(BJ)": 0.48, "rev-vdW-DF2": 0.52, "RPBE": 0.71}, {"member": "Si₂H₆(g) → Si₂H₅* + H*", "note": "Its value was withheld."}, {"member": "Si₃H₈(g) → Si₃H₇* + H*", "note": "Its value was withheld."}, {"member": "Si₄H₁₀(g) → Si₂H₅* + Si₂H₅*", "r²SCAN+rVV10": 0.4, "HSE06-D3(BJ)": 0.43, "rev-vdW-DF2": 0.43, "RPBE": 0.77}, {"member": "SnH₄(g) → SnH₃* + H*", "note": "Its own record lists a doubt. Its reaction energy is for the product in which SnH₃ goes to the Si rest atom and H to the Si adatom, and its other values are for a path on which SnH₃ goes to the Si adatom and H to the Si rest atom.", "r²SCAN+rVV10": 0.11, "HSE06-D3(BJ)": 0.1, "rev-vdW-DF2": 0.13, "RPBE": 0.18}], "agreement": {"margin": 0.03, "all methods but RPBE": {"on_each_member's_sign": {"agree": 28, "disagree": 0, "too_close_to_tell": 3}, "on_each_pair's_order": {"agree": 383, "disagree": 22, "too_close_to_tell": 60}}, "all methods": {"on_each_member's_sign": {"agree": 28, "disagree": 0, "too_close_to_tell": 3}, "on_each_pair's_order": {"agree": 337, "disagree": 70, "too_close_to_tell": 58}}, "HSE06-D3(BJ) against r²SCAN+rVV10": {"on_each_member's_sign": {"agree": 28, "disagree": 0, "too_close_to_tell": 3}, "on_each_pair's_order": {"agree": 411, "disagree": 2, "too_close_to_tell": 52}, "mean_difference": 0.0126, "mean_absolute_difference_as_percent_of_the_mean_size": 10.5, "mean_absolute_difference_in_changes_between_members_as_percent_of_their_mean_size": 19.6}, "rev-vdW-DF2 against r²SCAN+rVV10": {"on_each_member's_sign": {"agree": 29, "disagree": 0, "too_close_to_tell": 2}, "on_each_pair's_order": {"agree": 397, "disagree": 11, "too_close_to_tell": 57}, "mean_difference": -0.0116, "mean_absolute_difference_as_percent_of_the_mean_size": 11.3, "mean_absolute_difference_in_changes_between_members_as_percent_of_their_mean_size": 21.5}, "RPBE against r²SCAN+rVV10": {"on_each_member's_sign": {"agree": 30, "disagree": 0, "too_close_to_tell": 1}, "on_each_pair's_order": {"agree": 359, "disagree": 46, "too_close_to_tell": 60}, "mean_difference": 0.138, "mean_absolute_difference_as_percent_of_the_mean_size": 43.2, "mean_absolute_difference_in_changes_between_members_as_percent_of_their_mean_size": 63.2}}}, {"quantity": "the saddle's energy from the gas, in eV", "methods_and_checks": ["Plane-wave PAW DFT on slabs in the DFT code, with no zero-point terms. A learned potential proposed the structures, r²SCAN+rVV10 converged them, and any other method is a single point on those. This sort of step missed our check against measurements. Against 3 measured activation energies of hydrides' and HCl's sticking on Si(001) and Ge(001), with zero-point terms added and the lowest of our mechanisms for each, r²SCAN+rVV10 was off by 0.33 eV on average (98% of their mean size), and too low in each. On the same structures the error was 0.26 eV (77%) in HSE06-D3(BJ), 0.21 eV (62%) in rev-vdW-DF2, 0.19 eV (57%) in RPBE. An apparent activation energy of sticking is only a rough measure of the saddle's energy from the gas. RPBE has no dispersion term, so can put a state that dispersion binds, as it does a large adsorbed molecule, far too high. The methods' agreement is therefore also counted without it."], "members": [{"member": "Al(CH₃)₃(g) → Al(CH₃)₂* + CH₃*", "note": "Its reaction energy is for the product in which Al(CH₃)₂ goes to the Si adatom and CH₃ to the Si rest atom, and its other values are for a path on which Al(CH₃)₂ goes to the Si rest atom and CH₃ to the Si adatom.", "r²SCAN+rVV10": -0.95, "HSE06-D3(BJ)": -1.09, "rev-vdW-DF2": -0.84, "RPBE": -0.09}, {"member": "AsCl₃(g) → AsCl₂* + Cl*", "note": "A path with no barrier was found."}, {"member": "AsH₃(g) → AsH₂* + H*", "r²SCAN+rVV10": -0.24, "HSE06-D3(BJ)": -0.43, "rev-vdW-DF2": -0.17, "RPBE": 0.16}, {"member": "B(CH₃)₃(g) → B(CH₃)₂* + CH₃*", "note": "In its lowest product a fragment is also bonded to a further atom of the surface, and other members may have missed such a form. Its reaction energy is for the product in which B(CH₃)₂ goes to the Si adatom and CH₃ to the Si rest atom, and its other values are for a path on which B(CH₃)₂ goes to the Si rest atom and CH₃ to the Si adatom.", "r²SCAN+rVV10": 0.19, "HSE06-D3(BJ)": 0.07, "rev-vdW-DF2": 0.19, "RPBE": 1.05}, {"member": "BH₃(g) → BH₂* + H*", "note": "In its lowest product a fragment is also bonded to a further atom of the surface, and other members may have missed such a form. Its reaction energy is for the product in which BH₂ goes to the Si adatom and H to the Si rest atom, and its other values are for a path on which BH₂ goes to the Si rest atom and H to the Si adatom.", "r²SCAN+rVV10": -0.93, "HSE06-D3(BJ)": -1.06, "rev-vdW-DF2": -0.86, "RPBE": -0.5}, {"member": "B₂H₆(g) → BH₃* + BH₃(g)", "note": "No path was found."}, {"member": "Ga(C₂H₅)₃(g) → Ga(C₂H₅)₂* + C₂H₅*", "r²SCAN+rVV10": -1.17, "HSE06-D3(BJ)": -1.29, "rev-vdW-DF2": -1.08, "RPBE": 0.1}, {"member": "GaCl₃(g) → GaCl₂* + Cl*", "note": "A path with no barrier was found."}, {"member": "GeH₃CH₃(g) → GeH₂CH₃* + H*", "r²SCAN+rVV10": 0.43, "HSE06-D3(BJ)": 0.3, "rev-vdW-DF2": 0.4, "RPBE": 0.92}, {"member": "GeH₃Cl(g) → GeH₃* + Cl*", "r²SCAN+rVV10": 0.09, "HSE06-D3(BJ)": 0.0, "rev-vdW-DF2": 0.06, "RPBE": 0.67}, {"member": "GeH₃C₄H₉(g) → GeH₂C₄H₉* + H*", "note": "Its own record lists a doubt.", "r²SCAN+rVV10": 0.23, "HSE06-D3(BJ)": 0.13, "rev-vdW-DF2": 0.19, "RPBE": 1.05}, {"member": "GeH₃SiH₃(g) → GeH₂SiH₃* + H*", "note": "Its reaction energy is for the product in which GeH₂SiH₃ goes to the Si rest atom and H to the Si adatom, and its other values are for a path on which GeH₂SiH₃ goes to the Si adatom and H to the Si rest atom.", "r²SCAN+rVV10": -0.02, "HSE06-D3(BJ)": -0.13, "rev-vdW-DF2": -0.08, "RPBE": 0.56}, {"member": "GeH₃SiH₃(g) → GeH₃* + SiH₃*", "r²SCAN+rVV10": 0.07, "HSE06-D3(BJ)": -0.1, "rev-vdW-DF2": 0.07, "RPBE": 0.66}, {"member": "GeH₄(g) → GeH₃* + H*", "note": "Its reaction energy is for the product in which GeH₃ goes to the Si rest atom and H to the Si adatom, and its other values are for a path on which GeH₃ goes to the Si adatom and H to the Si rest atom.", "r²SCAN+rVV10": 0.53, "HSE06-D3(BJ)": 0.5, "rev-vdW-DF2": 0.49, "RPBE": 0.85}, {"member": "Ge₂H₆(g) → GeH₃* + GeH₃*", "r²SCAN+rVV10": 0.12, "HSE06-D3(BJ)": -0.06, "rev-vdW-DF2": 0.12, "RPBE": 0.73}, {"member": "H₂S(g) → SH* + H*", "r²SCAN+rVV10": -0.37, "HSE06-D3(BJ)": -0.47, "rev-vdW-DF2": -0.35, "RPBE": -0.02}, {"member": "H₂Se(g) → SeH* + H*", "note": "A path with no barrier was found."}, {"member": "In(CH₃)₃(g) → In(CH₃)₂* + CH₃*", "r²SCAN+rVV10": -1.12, "HSE06-D3(BJ)": -1.23, "rev-vdW-DF2": -0.99, "RPBE": -0.16}, {"member": "InCl₃(g) → InCl₂* + Cl*", "note": "A path with no barrier was found."}, {"member": "P(SiH₃)₃(g) → P(SiH₃)₂* + SiH₃*", "note": "Its own record lists a doubt.", "r²SCAN+rVV10": -0.89, "HSE06-D3(BJ)": -1.31, "rev-vdW-DF2": -0.81, "RPBE": -0.01}, {"member": "PCl₃(g) → PCl₂* + Cl*", "note": "Its reaction energy is for the product in which PCl₂ goes to the Si rest atom and Cl to the Si adatom, and its other values are for a path on which PCl₂ goes to the Si adatom and Cl to the Si rest atom.", "r²SCAN+rVV10": -0.34, "HSE06-D3(BJ)": -0.47, "rev-vdW-DF2": -0.27, "RPBE": 0.28}, {"member": "PH₂C(CH₃)₃(g) → PHC(CH₃)₃* + H*", "note": "Its own record lists a doubt. Its reaction energy is for the product in which PHC(CH₃)₃ goes to the Si adatom and H to the Si rest atom, and its other values are for a path on which PHC(CH₃)₃ goes to the Si rest atom and H to the Si adatom.", "r²SCAN+rVV10": -0.89, "HSE06-D3(BJ)": -1.09, "rev-vdW-DF2": -0.79, "RPBE": 0.07}, {"member": "PH₂C(CH₃)₃(g) → PH₂* + C(CH₃)₃*", "note": "No path was found."}, {"member": "PH₃(g) → PH₂* + H*", "note": "Its own record lists a doubt.", "r²SCAN+rVV10": -0.38, "HSE06-D3(BJ)": -0.58, "rev-vdW-DF2": -0.31, "RPBE": 0.14}, {"member": "Sb(CH₃)₃(g) → Sb(CH₃)₂* + CH₃*", "note": "Its own record lists a doubt. Its reaction energy is for the product in which Sb(CH₃)₂ goes to the Si adatom and CH₃ to the Si rest atom, and its other values are for a path on which Sb(CH₃)₂ goes to the Si rest atom and CH₃ to the Si adatom.", "r²SCAN+rVV10": -0.11, "HSE06-D3(BJ)": -0.32, "rev-vdW-DF2": -0.09, "RPBE": 0.68}, {"member": "SbCl₃(g) → SbCl₂* + Cl*", "note": "Its own record lists a doubt.", "r²SCAN+rVV10": -0.8, "HSE06-D3(BJ)": -1.11, "rev-vdW-DF2": -0.85, "RPBE": -0.02}, {"member": "Si(SiH₃)₄(g) → Si(SiH₃)₃* + SiH₃*", "note": "Its reaction energy is for the product in which Si(SiH₃)₃ goes to the Si rest atom and SiH₃ to the Si adatom, and its other values are for a path on which Si(SiH₃)₃ goes to the Si adatom and SiH₃ to the Si rest atom.", "r²SCAN+rVV10": -0.39, "HSE06-D3(BJ)": -0.74, "rev-vdW-DF2": -0.37, "RPBE": 0.71}, {"member": "SiHCl₃(g) → SiHCl₂* + Cl*", "note": "Its value was withheld."}, {"member": "SiH₂Br₂(g) → SiH₂Br* + Br*", "note": "Its own record lists a doubt.", "r²SCAN+rVV10": -0.13, "HSE06-D3(BJ)": -0.32, "rev-vdW-DF2": -0.15, "RPBE": 0.53}, {"member": "SiH₂Cl₂(g) → SiHCl₂* + H*", "note": "Its reaction energy is for the product in which SiHCl₂ goes to the Si rest atom and H to the Si adatom, and its other values are for a path on which SiHCl₂ goes to the Si adatom and H to the Si rest atom.", "r²SCAN+rVV10": 0.27, "HSE06-D3(BJ)": 0.1, "rev-vdW-DF2": 0.21, "RPBE": 0.84}, {"member": "SiH₂Cl₂(g) → SiH₂Cl* + Cl*", "r²SCAN+rVV10": -0.09, "HSE06-D3(BJ)": -0.26, "rev-vdW-DF2": -0.12, "RPBE": 0.64}, {"member": "SiH₂I₂(g) → SiH₂I* + I*", "r²SCAN+rVV10": -0.35, "HSE06-D3(BJ)": -0.6, "rev-vdW-DF2": -0.34, "RPBE": 0.3}, {"member": "SiH₃CH₃(g) → SiH₂CH₃* + H*", "r²SCAN+rVV10": 0.45, "HSE06-D3(BJ)": 0.32, "rev-vdW-DF2": 0.43, "RPBE": 0.9}, {"member": "SiH₄(g) → SiH₃* + H*", "r²SCAN+rVV10": 0.49, "HSE06-D3(BJ)": 0.37, "rev-vdW-DF2": 0.49, "RPBE": 0.87}, {"member": "Si₂Cl₆(g) → SiCl₃* + SiCl₃*", "note": "No path was found."}, {"member": "Si₂Cl₆(g) → Si₂Cl₅* + Cl*", "r²SCAN+rVV10": -0.29, "HSE06-D3(BJ)": -0.64, "rev-vdW-DF2": -0.35, "RPBE": 0.89}, {"member": "Si₂H₆(g) → SiH₃* + SiH₃*", "r²SCAN+rVV10": 0.11, "HSE06-D3(BJ)": -0.06, "rev-vdW-DF2": 0.12, "RPBE": 0.71}, {"member": "Si₂H₆(g) → Si₂H₅* + H*", "note": "Its value was withheld."}, {"member": "Si₃H₈(g) → Si₃H₇* + H*", "note": "Its value was withheld."}, {"member": "Si₄H₁₀(g) → Si₂H₅* + Si₂H₅*", "r²SCAN+rVV10": -0.18, "HSE06-D3(BJ)": -0.5, "rev-vdW-DF2": -0.21, "RPBE": 0.77}, {"member": "SnH₄(g) → SnH₃* + H*", "note": "Its own record lists a doubt. Its reaction energy is for the product in which SnH₃ goes to the Si rest atom and H to the Si adatom, and its other values are for a path on which SnH₃ goes to the Si adatom and H to the Si rest atom.", "r²SCAN+rVV10": -0.17, "HSE06-D3(BJ)": -0.33, "rev-vdW-DF2": -0.15, "RPBE": 0.18}], "agreement": {"margin": 0.03, "all methods but RPBE": {"on_each_member's_sign": {"agree": 26, "disagree": 3, "too_close_to_tell": 2}, "on_each_pair's_order": {"agree": 417, "disagree": 14, "too_close_to_tell": 34}}, "all methods": {"on_each_member's_sign": {"agree": 10, "disagree": 17, "too_close_to_tell": 4}, "on_each_pair's_order": {"agree": 346, "disagree": 76, "too_close_to_tell": 43}}, "HSE06-D3(BJ) against r²SCAN+rVV10": {"on_each_member's_sign": {"agree": 26, "disagree": 3, "too_close_to_tell": 2}, "on_each_pair's_order": {"agree": 427, "disagree": 9, "too_close_to_tell": 29}, "mean_difference": -0.18, "mean_absolute_difference_as_percent_of_the_mean_size": 43.5, "mean_absolute_difference_in_changes_between_members_as_percent_of_their_mean_size": 17.0}, "rev-vdW-DF2 against r²SCAN+rVV10": {"on_each_member's_sign": {"agree": 30, "disagree": 0, "too_close_to_tell": 1}, "on_each_pair's_order": {"agree": 426, "disagree": 5, "too_close_to_tell": 34}, "mean_difference": 0.0135, "mean_absolute_difference_as_percent_of_the_mean_size": 10.6, "mean_absolute_difference_in_changes_between_members_as_percent_of_their_mean_size": 11.2}, "RPBE against r²SCAN+rVV10": {"on_each_member's_sign": {"agree": 14, "disagree": 13, "too_close_to_tell": 4}, "on_each_pair's_order": {"agree": 367, "disagree": 58, "too_close_to_tell": 40}, "mean_difference": 0.687, "mean_absolute_difference_as_percent_of_the_mean_size": 166.5, "mean_absolute_difference_in_changes_between_members_as_percent_of_their_mean_size": 51.6}}}, {"quantity": "the adsorption energy, in eV", "methods_and_checks": ["Plane-wave PAW DFT on slabs in the DFT code, with no zero-point terms. A learned potential proposed the structures, r²SCAN+rVV10 converged them, and any other method is a single point on those. This sort of step missed our check against measurements. Against 3 measured activation energies of hydrides' and HCl's sticking on Si(001) and Ge(001), with zero-point terms added and the lowest of our mechanisms for each, r²SCAN+rVV10 was off by 0.33 eV on average (98% of their mean size), and too low in each. On the same structures the error was 0.26 eV (77%) in HSE06-D3(BJ), 0.21 eV (62%) in rev-vdW-DF2, 0.19 eV (57%) in RPBE. An apparent activation energy of sticking is only a rough measure of the saddle's energy from the gas. RPBE has no dispersion term, so can put a state that dispersion binds, as it does a large adsorbed molecule, far too high. The methods' agreement is therefore also counted without it."], "members": [{"member": "Al(CH₃)₃(g) → Al(CH₃)₂* + CH₃*", "note": "Its reaction energy is for the product in which Al(CH₃)₂ goes to the Si adatom and CH₃ to the Si rest atom, and its other values are for a path on which Al(CH₃)₂ goes to the Si rest atom and CH₃ to the Si adatom.", "r²SCAN+rVV10": -1.15, "HSE06-D3(BJ)": -1.27, "rev-vdW-DF2": -1.07, "RPBE": -0.3}, {"member": "AsCl₃(g) → AsCl₂* + Cl*", "r²SCAN+rVV10": -0.67, "HSE06-D3(BJ)": -0.81, "rev-vdW-DF2": -0.68, "RPBE": 0.0}, {"member": "AsH₃(g) → AsH₂* + H*", "r²SCAN+rVV10": -0.3, "HSE06-D3(BJ)": -0.47, "rev-vdW-DF2": -0.23, "RPBE": -0.01}, {"member": "B(CH₃)₃(g) → B(CH₃)₂* + CH₃*", "note": "In its lowest product a fragment is also bonded to a further atom of the surface, and other members may have missed such a form. Its reaction energy is for the product in which B(CH₃)₂ goes to the Si adatom and CH₃ to the Si rest atom, and its other values are for a path on which B(CH₃)₂ goes to the Si rest atom and CH₃ to the Si adatom.", "r²SCAN+rVV10": -0.64, "HSE06-D3(BJ)": -0.74, "rev-vdW-DF2": -0.67, "RPBE": 0.18}, {"member": "BH₃(g) → BH₂* + H*", "note": "In its lowest product a fragment is also bonded to a further atom of the surface, and other members may have missed such a form. Its reaction energy is for the product in which BH₂ goes to the Si adatom and H to the Si rest atom, and its other values are for a path on which BH₂ goes to the Si rest atom and H to the Si adatom.", "r²SCAN+rVV10": -1.61, "HSE06-D3(BJ)": -1.61, "rev-vdW-DF2": -1.52, "RPBE": -1.21}, {"member": "B₂H₆(g) → BH₃* + BH₃(g)", "note": "Its own record lists a doubt.", "r²SCAN+rVV10": -0.29, "HSE06-D3(BJ)": -0.37, "rev-vdW-DF2": -0.32, "RPBE": 0.17}, {"member": "Ga(C₂H₅)₃(g) → Ga(C₂H₅)₂* + C₂H₅*", "r²SCAN+rVV10": -1.38, "HSE06-D3(BJ)": -1.5, "rev-vdW-DF2": -1.32, "RPBE": 0.03}, {"member": "GaCl₃(g) → GaCl₂* + Cl*", "r²SCAN+rVV10": -2.19, "HSE06-D3(BJ)": -2.37, "rev-vdW-DF2": -2.09, "RPBE": -1.23}, {"member": "GeH₃CH₃(g) → GeH₂CH₃* + H*", "r²SCAN+rVV10": -0.33, "HSE06-D3(BJ)": -0.48, "rev-vdW-DF2": -0.35, "RPBE": 0.13}, {"member": "GeH₃Cl(g) → GeH₃* + Cl*", "r²SCAN+rVV10": -0.4, "HSE06-D3(BJ)": -0.53, "rev-vdW-DF2": -0.41, "RPBE": 0.15}, {"member": "GeH₃C₄H₉(g) → GeH₂C₄H₉* + H*", "note": "Its own record lists a doubt.", "r²SCAN+rVV10": -0.54, "HSE06-D3(BJ)": -0.7, "rev-vdW-DF2": -0.54, "RPBE": 0.26}, {"member": "GeH₃SiH₃(g) → GeH₂SiH₃* + H*", "note": "Its reaction energy is for the product in which GeH₂SiH₃ goes to the Si rest atom and H to the Si adatom, and its other values are for a path on which GeH₂SiH₃ goes to the Si adatom and H to the Si rest atom.", "r²SCAN+rVV10": -0.35, "HSE06-D3(BJ)": -0.54, "rev-vdW-DF2": -0.38, "RPBE": 0.17}, {"member": "GeH₃SiH₃(g) → GeH₃* + SiH₃*", "r²SCAN+rVV10": -0.37, "HSE06-D3(BJ)": -0.56, "rev-vdW-DF2": -0.4, "RPBE": 0.19}, {"member": "GeH₄(g) → GeH₃* + H*", "note": "Its reaction energy is for the product in which GeH₃ goes to the Si rest atom and H to the Si adatom, and its other values are for a path on which GeH₃ goes to the Si adatom and H to the Si rest atom.", "r²SCAN+rVV10": -0.27, "HSE06-D3(BJ)": -0.39, "rev-vdW-DF2": -0.28, "RPBE": 0.14}, {"member": "Ge₂H₆(g) → GeH₃* + GeH₃*", "r²SCAN+rVV10": -0.38, "HSE06-D3(BJ)": -0.58, "rev-vdW-DF2": -0.4, "RPBE": 0.22}, {"member": "H₂S(g) → SH* + H*", "r²SCAN+rVV10": -0.38, "HSE06-D3(BJ)": -0.48, "rev-vdW-DF2": -0.36, "RPBE": -0.07}, {"member": "H₂Se(g) → SeH* + H*", "note": "Its own record lists a doubt.", "r²SCAN+rVV10": -0.35, "HSE06-D3(BJ)": -0.58, "rev-vdW-DF2": -0.22, "RPBE": 0.21}, {"member": "In(CH₃)₃(g) → In(CH₃)₂* + CH₃*", "r²SCAN+rVV10": -1.17, "HSE06-D3(BJ)": -1.27, "rev-vdW-DF2": -1.05, "RPBE": -0.2}, {"member": "P(SiH₃)₃(g) → P(SiH₃)₂* + SiH₃*", "note": "Its own record lists a doubt. The program warned of one of its states in HSE06-D3(BJ).", "r²SCAN+rVV10": -1.04, "HSE06-D3(BJ)": -1.48, "rev-vdW-DF2": -0.95, "RPBE": 0.26}, {"member": "PCl₃(g) → PCl₂* + Cl*", "note": "Its reaction energy is for the product in which PCl₂ goes to the Si rest atom and Cl to the Si adatom, and its other values are for a path on which PCl₂ goes to the Si adatom and Cl to the Si rest atom.", "r²SCAN+rVV10": -0.56, "HSE06-D3(BJ)": -0.76, "rev-vdW-DF2": -0.59, "RPBE": 0.18}, {"member": "PH₂C(CH₃)₃(g) → PHC(CH₃)₃* + H*", "note": "Its own record lists a doubt. Its reaction energy is for the product in which PHC(CH₃)₃ goes to the Si adatom and H to the Si rest atom, and its other values are for a path on which PHC(CH₃)₃ goes to the Si rest atom and H to the Si adatom.", "r²SCAN+rVV10": -1.19, "HSE06-D3(BJ)": -1.5, "rev-vdW-DF2": -0.95, "RPBE": -0.15}, {"member": "PH₂C(CH₃)₃(g) → PH₂* + C(CH₃)₃*", "note": "Its own record lists a doubt.", "r²SCAN+rVV10": -1.19, "HSE06-D3(BJ)": -1.5, "rev-vdW-DF2": -0.95, "RPBE": -0.15}, {"member": "PH₃(g) → PH₂* + H*", "note": "Its own record lists a doubt.", "r²SCAN+rVV10": -0.61, "HSE06-D3(BJ)": -0.84, "rev-vdW-DF2": -0.39, "RPBE": 0.02}, {"member": "Sb(CH₃)₃(g) → Sb(CH₃)₂* + CH₃*", "note": "Its own record lists a doubt. Its reaction energy is for the product in which Sb(CH₃)₂ goes to the Si adatom and CH₃ to the Si rest atom, and its other values are for a path on which Sb(CH₃)₂ goes to the Si rest atom and CH₃ to the Si adatom. In its adsorbed state the surface is already a radical, so the gas has begun to react.", "r²SCAN+rVV10": -1.14, "HSE06-D3(BJ)": -1.49, "rev-vdW-DF2": -0.88, "RPBE": -0.1}, {"member": "SbCl₃(g) → SbCl₂* + Cl*", "note": "Its own record lists a doubt.", "r²SCAN+rVV10": -0.84, "HSE06-D3(BJ)": -1.03, "rev-vdW-DF2": -0.81, "RPBE": -0.06}, {"member": "Si(SiH₃)₄(g) → Si(SiH₃)₃* + SiH₃*", "note": "Its reaction energy is for the product in which Si(SiH₃)₃ goes to the Si rest atom and SiH₃ to the Si adatom, and its other values are for a path on which Si(SiH₃)₃ goes to the Si adatom and SiH₃ to the Si rest atom.", "r²SCAN+rVV10": -0.58, "HSE06-D3(BJ)": -0.91, "rev-vdW-DF2": -0.64, "RPBE": 0.35}, {"member": "SiHCl₃(g) → SiHCl₂* + Cl*", "note": "Its own record lists a doubt. Its reaction energy is for the product in which SiHCl₂ goes to the Si rest atom and Cl to the Si adatom, and its other values are for a path on which SiHCl₂ goes to the Si adatom and Cl to the Si rest atom.", "r²SCAN+rVV10": -0.42, "HSE06-D3(BJ)": -0.6, "rev-vdW-DF2": -0.43, "RPBE": 0.23}, {"member": "SiH₂Br₂(g) → SiH₂Br* + Br*", "note": "Its own record lists a doubt.", "r²SCAN+rVV10": -0.47, "HSE06-D3(BJ)": -0.7, "rev-vdW-DF2": -0.49, "RPBE": 0.24}, {"member": "SiH₂Cl₂(g) → SiHCl₂* + H*", "note": "Its reaction energy is for the product in which SiHCl₂ goes to the Si rest atom and H to the Si adatom, and its other values are for a path on which SiHCl₂ goes to the Si adatom and H to the Si rest atom.", "r²SCAN+rVV10": -0.38, "HSE06-D3(BJ)": -0.53, "rev-vdW-DF2": -0.39, "RPBE": 0.18}, {"member": "SiH₂Cl₂(g) → SiH₂Cl* + Cl*", "r²SCAN+rVV10": -0.37, "HSE06-D3(BJ)": -0.52, "rev-vdW-DF2": -0.38, "RPBE": 0.18}, {"member": "SiH₂I₂(g) → SiH₂I* + I*", "r²SCAN+rVV10": -0.61, "HSE06-D3(BJ)": -0.92, "rev-vdW-DF2": -0.62, "RPBE": 0.16}, {"member": "SiH₃CH₃(g) → SiH₂CH₃* + H*", "r²SCAN+rVV10": -0.31, "HSE06-D3(BJ)": -0.45, "rev-vdW-DF2": -0.34, "RPBE": 0.12}, {"member": "SiH₄(g) → SiH₃* + H*", "r²SCAN+rVV10": -0.25, "HSE06-D3(BJ)": -0.37, "rev-vdW-DF2": -0.27, "RPBE": 0.13}, {"member": "Si₂Cl₆(g) → Si₂Cl₅* + Cl*", "r²SCAN+rVV10": -0.51, "HSE06-D3(BJ)": -0.72, "rev-vdW-DF2": -0.52, "RPBE": 0.24}, {"member": "Si₂H₆(g) → SiH₃* + SiH₃*", "r²SCAN+rVV10": -0.36, "HSE06-D3(BJ)": -0.54, "rev-vdW-DF2": -0.39, "RPBE": 0.19}, {"member": "Si₂H₆(g) → Si₂H₅* + H*", "note": "Its own record lists a doubt.", "r²SCAN+rVV10": -0.36, "HSE06-D3(BJ)": -0.57, "rev-vdW-DF2": -0.38, "RPBE": 0.18}, {"member": "Si₃H₈(g) → Si₃H₇* + H*", "note": "Its own record lists a doubt.", "r²SCAN+rVV10": -0.48, "HSE06-D3(BJ)": -0.75, "rev-vdW-DF2": -0.51, "RPBE": 0.25}, {"member": "Si₄H₁₀(g) → Si₂H₅* + Si₂H₅*", "r²SCAN+rVV10": -0.59, "HSE06-D3(BJ)": -0.94, "rev-vdW-DF2": -0.65, "RPBE": 0.32}, {"member": "SnH₄(g) → SnH₃* + H*", "note": "Its own record lists a doubt. Its reaction energy is for the product in which SnH₃ goes to the Si rest atom and H to the Si adatom, and its other values are for a path on which SnH₃ goes to the Si adatom and H to the Si rest atom.", "r²SCAN+rVV10": -0.28, "HSE06-D3(BJ)": -0.43, "rev-vdW-DF2": -0.29, "RPBE": 0.1}], "agreement": {"margin": 0.03, "all methods but RPBE": {"on_each_member's_sign": {"agree": 39, "disagree": 0}, "on_each_pair's_order": {"agree": 598, "disagree": 40, "too_close_to_tell": 103}}, "all methods": {"on_each_member's_sign": {"agree": 9, "disagree": 26, "too_close_to_tell": 4}, "on_each_pair's_order": {"agree": 325, "disagree": 278, "too_close_to_tell": 138}}, "HSE06-D3(BJ) against r²SCAN+rVV10": {"on_each_member's_sign": {"agree": 39, "disagree": 0}, "on_each_pair's_order": {"agree": 626, "disagree": 10, "too_close_to_tell": 105}, "mean_difference": -0.192, "mean_absolute_difference_as_percent_of_the_mean_size": 29.6, "mean_absolute_difference_in_changes_between_members_as_percent_of_their_mean_size": 22.2}, "rev-vdW-DF2 against r²SCAN+rVV10": {"on_each_member's_sign": {"agree": 39, "disagree": 0}, "on_each_pair's_order": {"agree": 619, "disagree": 15, "too_close_to_tell": 107}, "mean_difference": 0.0308, "mean_absolute_difference_as_percent_of_the_mean_size": 9.1, "mean_absolute_difference_in_changes_between_members_as_percent_of_their_mean_size": 19.8}, "RPBE against r²SCAN+rVV10": {"on_each_member's_sign": {"agree": 9, "disagree": 26, "too_close_to_tell": 4}, "on_each_pair's_order": {"agree": 362, "disagree": 222, "too_close_to_tell": 157}, "mean_difference": 0.693, "mean_absolute_difference_as_percent_of_the_mean_size": 106.7, "mean_absolute_difference_in_changes_between_members_as_percent_of_their_mean_size": 67.0}}}, {"quantity": "the reaction energy, in eV", "methods_and_checks": ["Plane-wave PAW DFT on slabs in the DFT code, with no zero-point terms. A learned potential proposed the structures, r²SCAN+rVV10 converged them, and any other method is a single point on those. This sort of step missed our check against measurements. Against 3 measured activation energies of hydrides' and HCl's sticking on Si(001) and Ge(001), with zero-point terms added and the lowest of our mechanisms for each, r²SCAN+rVV10 was off by 0.33 eV on average (98% of their mean size), and too low in each. On the same structures the error was 0.26 eV (77%) in HSE06-D3(BJ), 0.21 eV (62%) in rev-vdW-DF2, 0.19 eV (57%) in RPBE. An apparent activation energy of sticking is only a rough measure of the saddle's energy from the gas. RPBE has no dispersion term, so can put a state that dispersion binds, as it does a large adsorbed molecule, far too high. The methods' agreement is therefore also counted without it."], "members": [{"member": "Al(CH₃)₃(g) → Al(CH₃)₂* + CH₃*", "note": "Its reaction energy is for the product in which Al(CH₃)₂ goes to the Si adatom and CH₃ to the Si rest atom, and its other values are for a path on which Al(CH₃)₂ goes to the Si rest atom and CH₃ to the Si adatom.", "r²SCAN+rVV10": -2.38, "HSE06-D3(BJ)": -2.61, "rev-vdW-DF2": -2.18, "RPBE": -1.45}, {"member": "AsCl₃(g) → AsCl₂* + Cl*", "r²SCAN+rVV10": -2.92, "HSE06-D3(BJ)": -3.26, "rev-vdW-DF2": -2.67, "RPBE": -1.9}, {"member": "AsH₃(g) → AsH₂* + H*", "r²SCAN+rVV10": -2.12, "HSE06-D3(BJ)": -2.29, "rev-vdW-DF2": -1.89, "RPBE": -1.68}, {"member": "B(CH₃)₃(g) → B(CH₃)₂* + CH₃*", "note": "In RPBE another of its products lies lower. In its lowest product a fragment is also bonded to a further atom of the surface, and other members may have missed such a form. Its reaction energy is for the product in which B(CH₃)₂ goes to the Si adatom and CH₃ to the Si rest atom, and its other values are for a path on which B(CH₃)₂ goes to the Si rest atom and CH₃ to the Si adatom.", "r²SCAN+rVV10": -1.79, "HSE06-D3(BJ)": -1.97, "rev-vdW-DF2": -1.64, "RPBE": -0.87}, {"member": "BH₃(g) → BH₂* + H*", "note": "In its lowest product a fragment is also bonded to a further atom of the surface, and other members may have missed such a form. Its reaction energy is for the product in which BH₂ goes to the Si adatom and H to the Si rest atom, and its other values are for a path on which BH₂ goes to the Si rest atom and H to the Si adatom.", "r²SCAN+rVV10": -2.73, "HSE06-D3(BJ)": -2.8, "rev-vdW-DF2": -2.49, "RPBE": -2.18}, {"member": "B₂H₆(g) → BH₃* + BH₃(g)", "note": "Its own record lists a doubt.", "r²SCAN+rVV10": 0.55, "HSE06-D3(BJ)": 0.57, "rev-vdW-DF2": 0.51, "RPBE": 0.71}, {"member": "Ga(C₂H₅)₃(g) → Ga(C₂H₅)₂* + C₂H₅*", "r²SCAN+rVV10": -2.79, "HSE06-D3(BJ)": -3.09, "rev-vdW-DF2": -2.58, "RPBE": -1.62}, {"member": "GaCl₃(g) → GaCl₂* + Cl*", "r²SCAN+rVV10": -2.53, "HSE06-D3(BJ)": -2.82, "rev-vdW-DF2": -2.37, "RPBE": -1.76}, {"member": "GeH₃CH₃(g) → GeH₂CH₃* + H*", "r²SCAN+rVV10": -2.13, "HSE06-D3(BJ)": -2.36, "rev-vdW-DF2": -1.92, "RPBE": -1.41}, {"member": "GeH₃Cl(g) → GeH₃* + Cl*", "r²SCAN+rVV10": -2.51, "HSE06-D3(BJ)": -2.74, "rev-vdW-DF2": -2.29, "RPBE": -1.82}, {"member": "GeH₃C₄H₉(g) → GeH₂C₄H₉* + H*", "note": "Its own record lists a doubt.", "r²SCAN+rVV10": -2.27, "HSE06-D3(BJ)": -2.51, "rev-vdW-DF2": -2.07, "RPBE": -1.4}, {"member": "GeH₃SiH₃(g) → GeH₂SiH₃* + H*", "note": "In RPBE another of its products lies lower. Its reaction energy is for the product in which GeH₂SiH₃ goes to the Si rest atom and H to the Si adatom, and its other values are for a path on which GeH₂SiH₃ goes to the Si adatom and H to the Si rest atom.", "r²SCAN+rVV10": -2.24, "HSE06-D3(BJ)": -2.53, "rev-vdW-DF2": -2.04, "RPBE": -1.42}, {"member": "GeH₃SiH₃(g) → GeH₃* + SiH₃*", "r²SCAN+rVV10": -2.17, "HSE06-D3(BJ)": -2.46, "rev-vdW-DF2": -1.98, "RPBE": -1.49}, {"member": "GeH₄(g) → GeH₃* + H*", "note": "In RPBE another of its products lies lower. Its reaction energy is for the product in which GeH₃ goes to the Si rest atom and H to the Si adatom, and its other values are for a path on which GeH₃ goes to the Si adatom and H to the Si rest atom.", "r²SCAN+rVV10": -2.06, "HSE06-D3(BJ)": -2.27, "rev-vdW-DF2": -1.84, "RPBE": -1.47}, {"member": "Ge₂H₆(g) → GeH₃* + GeH₃*", "r²SCAN+rVV10": -2.18, "HSE06-D3(BJ)": -2.47, "rev-vdW-DF2": -1.98, "RPBE": -1.48}, {"member": "H₂S(g) → SH* + H*", "r²SCAN+rVV10": -2.33, "HSE06-D3(BJ)": -2.43, "rev-vdW-DF2": -2.08, "RPBE": -1.87}, {"member": "H₂Se(g) → SeH* + H*", "note": "Its own record lists a doubt.", "r²SCAN+rVV10": -2.43, "HSE06-D3(BJ)": -2.56, "rev-vdW-DF2": -2.18, "RPBE": -1.97}, {"member": "In(CH₃)₃(g) → In(CH₃)₂* + CH₃*", "r²SCAN+rVV10": -2.87, "HSE06-D3(BJ)": -3.11, "rev-vdW-DF2": -2.58, "RPBE": -1.88}, {"member": "InCl₃(g) → InCl₂* + Cl*", "r²SCAN+rVV10": -2.73, "HSE06-D3(BJ)": -3.05, "rev-vdW-DF2": -2.55, "RPBE": -1.92}, {"member": "P(SiH₃)₃(g) → P(SiH₃)₂* + SiH₃*", "note": "Its own record lists a doubt.", "r²SCAN+rVV10": -2.43, "HSE06-D3(BJ)": -2.84, "rev-vdW-DF2": -2.28, "RPBE": -1.45}, {"member": "PCl₃(g) → PCl₂* + Cl*", "note": "In RPBE another of its products lies lower. Its reaction energy is for the product in which PCl₂ goes to the Si rest atom and Cl to the Si adatom, and its other values are for a path on which PCl₂ goes to the Si adatom and Cl to the Si rest atom.", "r²SCAN+rVV10": -2.86, "HSE06-D3(BJ)": -3.17, "rev-vdW-DF2": -2.62, "RPBE": -1.87}, {"member": "PH₂C(CH₃)₃(g) → PHC(CH₃)₃* + H*", "note": "Its own record lists a doubt. Its reaction energy is for the product in which PHC(CH₃)₃ goes to the Si adatom and H to the Si rest atom, and its other values are for a path on which PHC(CH₃)₃ goes to the Si rest atom and H to the Si adatom.", "r²SCAN+rVV10": -2.17, "HSE06-D3(BJ)": -2.36, "rev-vdW-DF2": -1.95, "RPBE": -1.43}, {"member": "PH₂C(CH₃)₃(g) → PH₂* + C(CH₃)₃*", "note": "Its own record lists a doubt.", "r²SCAN+rVV10": -2.47, "HSE06-D3(BJ)": -2.74, "rev-vdW-DF2": -2.25, "RPBE": -1.55}, {"member": "PH₃(g) → PH₂* + H*", "note": "Its own record lists a doubt.", "r²SCAN+rVV10": -2.03, "HSE06-D3(BJ)": -2.22, "rev-vdW-DF2": -1.81, "RPBE": -1.43}, {"member": "Sb(CH₃)₃(g) → Sb(CH₃)₂* + CH₃*", "note": "Its own record lists a doubt. Its reaction energy is for the product in which Sb(CH₃)₂ goes to the Si adatom and CH₃ to the Si rest atom, and its other values are for a path on which Sb(CH₃)₂ goes to the Si rest atom and CH₃ to the Si adatom.", "r²SCAN+rVV10": -2.66, "HSE06-D3(BJ)": -2.93, "rev-vdW-DF2": -2.44, "RPBE": -1.81}, {"member": "SbCl₃(g) → SbCl₂* + Cl*", "note": "Its own record lists a doubt.", "r²SCAN+rVV10": -2.7, "HSE06-D3(BJ)": -3.1, "rev-vdW-DF2": -2.48, "RPBE": -1.68}, {"member": "Si(SiH₃)₄(g) → Si(SiH₃)₃* + SiH₃*", "note": "In RPBE another of its products lies lower. Its reaction energy is for the product in which Si(SiH₃)₃ goes to the Si rest atom and SiH₃ to the Si adatom, and its other values are for a path on which Si(SiH₃)₃ goes to the Si adatom and SiH₃ to the Si rest atom.", "r²SCAN+rVV10": -2.51, "HSE06-D3(BJ)": -3.03, "rev-vdW-DF2": -2.37, "RPBE": -1.08}, {"member": "SiHCl₃(g) → SiHCl₂* + Cl*", "note": "Its own record lists a doubt. Its reaction energy is for the product in which SiHCl₂ goes to the Si rest atom and Cl to the Si adatom, and its other values are for a path on which SiHCl₂ goes to the Si adatom and Cl to the Si rest atom.", "r²SCAN+rVV10": -2.18, "HSE06-D3(BJ)": -2.52, "rev-vdW-DF2": -2.03, "RPBE": -1.34}, {"member": "SiH₂Br₂(g) → SiH₂Br* + Br*", "note": "Its own record lists a doubt.", "r²SCAN+rVV10": -2.26, "HSE06-D3(BJ)": -2.59, "rev-vdW-DF2": -2.09, "RPBE": -1.45}, {"member": "SiH₂Cl₂(g) → SiHCl₂* + H*", "note": "In RPBE another of its products lies lower. Its reaction energy is for the product in which SiHCl₂ goes to the Si rest atom and H to the Si adatom, and its other values are for a path on which SiHCl₂ goes to the Si adatom and H to the Si rest atom.", "r²SCAN+rVV10": -2.07, "HSE06-D3(BJ)": -2.37, "rev-vdW-DF2": -1.88, "RPBE": -1.24}, {"member": "SiH₂Cl₂(g) → SiH₂Cl* + Cl*", "r²SCAN+rVV10": -2.11, "HSE06-D3(BJ)": -2.4, "rev-vdW-DF2": -1.94, "RPBE": -1.4}, {"member": "SiH₂I₂(g) → SiH₂I* + I*", "r²SCAN+rVV10": -2.44, "HSE06-D3(BJ)": -2.85, "rev-vdW-DF2": -2.27, "RPBE": -1.52}, {"member": "SiH₃CH₃(g) → SiH₂CH₃* + H*", "r²SCAN+rVV10": -1.98, "HSE06-D3(BJ)": -2.22, "rev-vdW-DF2": -1.77, "RPBE": -1.28}, {"member": "SiH₄(g) → SiH₃* + H*", "r²SCAN+rVV10": -1.91, "HSE06-D3(BJ)": -2.13, "rev-vdW-DF2": -1.7, "RPBE": -1.34}, {"member": "Si₂Cl₆(g) → SiCl₃* + SiCl₃*", "r²SCAN+rVV10": -2.53, "HSE06-D3(BJ)": -2.99, "rev-vdW-DF2": -2.37, "RPBE": -1.3}, {"member": "Si₂Cl₆(g) → Si₂Cl₅* + Cl*", "r²SCAN+rVV10": -2.43, "HSE06-D3(BJ)": -2.91, "rev-vdW-DF2": -2.31, "RPBE": -1.08}, {"member": "Si₂H₆(g) → SiH₃* + SiH₃*", "r²SCAN+rVV10": -2.16, "HSE06-D3(BJ)": -2.44, "rev-vdW-DF2": -1.97, "RPBE": -1.48}, {"member": "Si₂H₆(g) → Si₂H₅* + H*", "note": "Its own record lists a doubt.", "r²SCAN+rVV10": -2.09, "HSE06-D3(BJ)": -2.39, "rev-vdW-DF2": -1.89, "RPBE": -1.3}, {"member": "Si₃H₈(g) → Si₃H₇* + H*", "note": "Its own record lists a doubt.", "r²SCAN+rVV10": -2.23, "HSE06-D3(BJ)": -2.62, "rev-vdW-DF2": -2.05, "RPBE": -1.18}, {"member": "Si₄H₁₀(g) → Si₂H₅* + Si₂H₅*", "r²SCAN+rVV10": -2.39, "HSE06-D3(BJ)": -2.8, "rev-vdW-DF2": -2.23, "RPBE": -1.36}, {"member": "SnH₄(g) → SnH₃* + H*", "note": "Its own record lists a doubt. Its reaction energy is for the product in which SnH₃ goes to the Si rest atom and H to the Si adatom, and its other values are for a path on which SnH₃ goes to the Si adatom and H to the Si rest atom.", "r²SCAN+rVV10": -2.26, "HSE06-D3(BJ)": -2.5, "rev-vdW-DF2": -2.03, "RPBE": -1.62}], "agreement": {"margin": 0.03, "all methods but RPBE": {"on_each_member's_sign": {"agree": 41, "disagree": 0}, "on_each_pair's_order": {"agree": 710, "disagree": 30, "too_close_to_tell": 80}}, "all methods": {"on_each_member's_sign": {"agree": 41, "disagree": 0}, "on_each_pair's_order": {"agree": 491, "disagree": 230, "too_close_to_tell": 99}}, "HSE06-D3(BJ) against r²SCAN+rVV10": {"on_each_member's_sign": {"agree": 41, "disagree": 0}, "on_each_pair's_order": {"agree": 714, "disagree": 29, "too_close_to_tell": 77}, "mean_difference": -0.278, "mean_absolute_difference_as_percent_of_the_mean_size": 12.1, "mean_absolute_difference_in_changes_between_members_as_percent_of_their_mean_size": 26.9}, "rev-vdW-DF2 against r²SCAN+rVV10": {"on_each_member's_sign": {"agree": 41, "disagree": 0}, "on_each_pair's_order": {"agree": 750, "disagree": 2, "too_close_to_tell": 68}, "mean_difference": 0.194, "mean_absolute_difference_as_percent_of_the_mean_size": 8.5, "mean_absolute_difference_in_changes_between_members_as_percent_of_their_mean_size": 11.3}, "RPBE against r²SCAN+rVV10": {"on_each_member's_sign": {"agree": 41, "disagree": 0}, "on_each_pair's_order": {"agree": 547, "disagree": 173, "too_close_to_tell": 100}, "mean_difference": 0.815, "mean_absolute_difference_as_percent_of_the_mean_size": 35.3, "mean_absolute_difference_in_changes_between_members_as_percent_of_their_mean_size": 62.1}}}]}